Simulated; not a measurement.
{"formula": "Y5InSe4", "space_group": "I4/m", "property": "Bader charges", "method": {"name": "r²SCAN+rVV10, with Bader's analysis of the density", "program": "our DFT code", "known_error": "In our tests on over 100 crystals, our DFT code's and VASP's mean charges of an element differed by 0.01 e in the median, and by about 0.3 e at most, in perchlorates, where our DFT code's match a calculation with all the electrons."}, "notes": ["Sites are numbered by element in the order of the structure's list, and are given only where an element's atoms differ by 0.05 e or more.", "A Bader charge is not an oxidation state: in a salt it's usually smaller, and in an alloy it also counts how the atoms share the space.", "Our own script averages the atoms' charges, and gives any maximum of the density on a bond between two like atoms of a non-metal or metalloid to those atoms.", "Electrons between the atoms, as in an electride, count as an atom's unless the density has a maximum there."], "values": {"mean_charges_e": {"Y": 1.69, "In": -2.05, "Se": -1.6}, "charges_of_unlike_sites_e": {"Y1": 1.64, "Y2": 1.71}, "mean_basin_volumes_Å3": {"Y": 16.4, "In": 38.5, "Se": 32.2}}, "structure": {"cell": {"a": 9.245, "c": 5.836}, "sites": [["Y", "2a", 0, 0, 0], ["Y", "8h", 0.1972, 0.3997, 0], ["In", "2b", 0, 0, 0.5], ["Se", "8h", 0.1001, 0.6983, 0]], "relaxed_in": "r²SCAN+rVV10", "starting_structure": "a calculated one from the Alexandria database"}, "ground_state": {"method": "r²SCAN+rVV10", "program": "our DFT code", "energy_above_hull_meV_per_atom": 0, "magnetic_order": "none"}, "run_times": {"this_property": ["Our DFT code, r²SCAN+rVV10 single point with Bader charges (10 atoms, 360 k-points): 14 s on 16 vCPUs (AMD EPYC)."]}}